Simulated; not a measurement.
{"series": "Fe in the voids of amorphous equal alloys of Ta", "what_changes": "the other metal", "about": "These values are gathered from the members' own records, and the series may have further members that aren't given here. A pair of members is compared in the methods that have both. The methods disagree on it if two put it in opposite orders, each by more than any stated margin, and it's otherwise too close to tell if one is within that margin. Signs are counted likewise. A percentage is null where the mean size is within the margin. Agreement between methods doesn't show that they're right.", "quantities": [{"quantity": "the mean solution energy of an extra atom that was put into a void, against its element, in eV", "methods_and_checks": ["Plane-wave PAW DFT, on paths that a learned potential proposed, in cells of 100 to 120 atoms that learned potentials quenched. The other methods are single points on them, and PBEsol's and RPBE's are scaled to their own volumes. This missed its check. In 16 scored cases in glasses of metals alone, the main method's mean barrier was on average 48% from the measured activation energy of diffusion (Hahn et al., 1987; Dörner and Mehrer, 1991; Sharma et al., 1994; Faupel et al., 2003; Rigoni et al., 2024), and too low in all, where our mark was 20%. So these single hops' barriers and rates shouldn't be taken for those of long-range diffusion. Changes between guests in one glass were off by a mean of 0.18 eV, or 65% of their measured size, and 8 of the 8 over 0.3 eV had the right sign. Ag's mean barrier in CuZr was 32% over a doubtful measurement that we had set aside beforehand. No solution energy was checked. Sites differ, so in nitrides and carbides a case's mean solution energy has a standard error of about 0.24 eV (34% of its typical size), and its mean barrier one of 0.23 eV (18%). In other hosts those are 0.16 eV (26%) and 0.18 eV (16%)."], "members": [{"member": "amorphous Co₅₀Ta₅₀"}, {"member": "amorphous Ni₅₀Ta₅₀"}, {"member": "amorphous Cu₅₀Ta₅₀"}, {"member": "amorphous Ru₅₀Ta₅₀"}]}, {"quantity": "the mean barrier of the lowest single hop that was found from where it came to rest, in eV", "methods_and_checks": ["Plane-wave PAW DFT, on paths that a learned potential proposed, in cells of 100 to 120 atoms that learned potentials quenched. The other methods are single points on them, and PBEsol's and RPBE's are scaled to their own volumes. This missed its check. In 16 scored cases in glasses of metals alone, the main method's mean barrier was on average 48% from the measured activation energy of diffusion (Hahn et al., 1987; Dörner and Mehrer, 1991; Sharma et al., 1994; Faupel et al., 2003; Rigoni et al., 2024), and too low in all, where our mark was 20%. So these single hops' barriers and rates shouldn't be taken for those of long-range diffusion. Changes between guests in one glass were off by a mean of 0.18 eV, or 65% of their measured size, and 8 of the 8 over 0.3 eV had the right sign. Ag's mean barrier in CuZr was 32% over a doubtful measurement that we had set aside beforehand. No solution energy was checked. Sites differ, so in nitrides and carbides a case's mean solution energy has a standard error of about 0.24 eV (34% of its typical size), and its mean barrier one of 0.23 eV (18%). In other hosts those are 0.16 eV (26%) and 0.18 eV (16%)."], "members": [{"member": "amorphous Co₅₀Ta₅₀"}, {"member": "amorphous Ni₅₀Ta₅₀"}, {"member": "amorphous Cu₅₀Ta₅₀"}, {"member": "amorphous Ru₅₀Ta₅₀"}]}, {"quantity": "the mean energy at that hop's top, against the guest's element, in eV", "methods_and_checks": ["Plane-wave PAW DFT, on paths that a learned potential proposed, in cells of 100 to 120 atoms that learned potentials quenched. The other methods are single points on them, and PBEsol's and RPBE's are scaled to their own volumes. This missed its check. In 16 scored cases in glasses of metals alone, the main method's mean barrier was on average 48% from the measured activation energy of diffusion (Hahn et al., 1987; Dörner and Mehrer, 1991; Sharma et al., 1994; Faupel et al., 2003; Rigoni et al., 2024), and too low in all, where our mark was 20%. So these single hops' barriers and rates shouldn't be taken for those of long-range diffusion. Changes between guests in one glass were off by a mean of 0.18 eV, or 65% of their measured size, and 8 of the 8 over 0.3 eV had the right sign. Ag's mean barrier in CuZr was 32% over a doubtful measurement that we had set aside beforehand. No solution energy was checked. Sites differ, so in nitrides and carbides a case's mean solution energy has a standard error of about 0.24 eV (34% of its typical size), and its mean barrier one of 0.23 eV (18%). In other hosts those are 0.16 eV (26%) and 0.18 eV (16%)."], "members": [{"member": "amorphous Co₅₀Ta₅₀"}, {"member": "amorphous Ni₅₀Ta₅₀"}, {"member": "amorphous Cu₅₀Ta₅₀"}, {"member": "amorphous Ru₅₀Ta₅₀"}]}]}